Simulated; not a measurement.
{"fragment": "CHC", "formula": "C2H", "covered_by": "I*, 3 in the cell, or 3.0 a nm²", "face": "Rh(111)", "about": "Part of a network of reactions for the thermal atomic layer deposition of Rh on itself. The slab was cut from the crystal at rev-vdW-DF2's lattice (a = 3.811 Å), and is 6.6 Å thick, with its lowest 50% of atoms held. In rev-vdW-DF2's tests of this slab with Cl, CO and an adatom, a finer k-mesh than the energies' moved an energy of adsorption by up to 0.01 eV (0.6%), a wider cell (where the site was the same) by 0.04 eV (2.1%), and more held layers by 0.06 eV (3.0%), where the percentages are of those energies' mean size. The clean slab has no moment in rev-vdW-DF2, but r²SCAN+rVV10 has a magnetic state that is 3 meV an atom lower, which isn't used.", "method": "Plane-wave PAW DFT in our DFT code. rev-vdW-DF2 made the structures and vibrations, from starts that learned potentials proposed, and r²SCAN+rVV10, optB88-vdW and RPBE are single points on those structures. optB88-vdW is close kin to rev-vdW-DF2, so their agreement shows little. RPBE has no dispersion, so it binds large fragments too weakly, to the slab and to each other. A star marks what is adsorbed. Energies are electronic, with no zero-point energy unless they say so. PET-MAD ran with D3 dispersion. The slab is Rh64, with its lowest 32 atoms held, in a cell of 1.01 nm² by 22.5 Å, with a dipole correction. Its k-mesh is 2×2 shifted for structures and 3×3 shifted for energies, which are extrapolated from a Gaussian smearing of 0.2 eV. Each energy had a search for lower electronic states. rev-vdW-DF2's also tested for a magnet, and the other methods have spin only where it found one. In a bond or a structure the slab's atoms are marked (s) and the layer's (l), and z is from the slab's highest atom under the layer alone. Atoms count as bonded within 1.22 times the sum of their covalent radii plus 0.1 Å, and hollows of different stacking aren't told apart. Wavenumbers are with the slab held still, so by the reduced mass the stretch of a bond to one of its atoms is too low, by up to about half where that atom is much the lighter. The layer is held still too, so the stretch of a heavy atom's bond to one of its light atoms can be several times too low. The layer's copies are spectators, and whatever the equation names is added to them. Every structure has that same count, which stay whole on the slab but are arranged anew, and its energy is taken against the layer alone, as its own search arranged it, which needn't be the lowest way. What is added can squeeze the spectators into the rest of a small cell, which can cost more than on a wide face at this coverage. Only a metal atom that is added, bare or in a complex, may bond to spectators, and not if one of its ligands is their like. Any other bond to one counts as another species, and so as another step. Whether such a layer would form, or last at a process's temperature, isn't tested here.", "the_layer_alone_in_rev-vdW-DF2": {"copies_by_their_bonds": {"I to 3 Rh": 3}}, "known_errors": ["Against 9 binding energies of H, O and small molecules on Ru, Rh and Ir, derived from measurements, the mean absolute error was 0.33 eV (29% of the mean size) in rev-vdW-DF2, 0.49 (43%) in r²SCAN+rVV10, 0.33 (29%) in optB88-vdW and 0.29 (25%) in RPBE. In rev-vdW-DF2, all of them were too strong. RPBE's error is mostly that of NH₃ and two alkanes, which it binds too weakly or not at all. In rev-vdW-DF2, 7 differences between them of over 0.2 eV (0.61 on average) were 25% off, and 100% had the right sign. So rev-vdW-DF2 missed our pass mark (0.2 eV and 25%, with differences under 50% off and 85% right in sign). Trends between faces are barely tested. No measured case had a halogen, a precursor or a large ligand, or was on Mo or a compound.", "That check is of clean faces. Among spectators only two values were checked, water's binding among O on Ru and CO's barrier to burning among O on Rh (with 0.44 of a layer, against the measured 0.5), and the mean absolute error was 0.18 eV (20% of the mean size) in rev-vdW-DF2, 0.33 (37%) in r²SCAN+rVV10, 0.18 (21%) in optB88-vdW and 0.27 (30%) in RPBE. These are too few for a pass.", "A lower arrangement may exist. A fragment that is no step's reactant has seldom had such a start.", "Of 161 random states and tops on covered faces, a search twice as long from another seed found one lower by over 0.1 eV for 29 (18%), by 1.12 eV at most, and only a higher one for 25. It found one for 1 of the 2 that had none.", "In 14 random cases with no spin in the narrower cells, VASP's r²SCAN+rVV10 gave the saddles' heights over their two ends within 0.008 eV of this program's on average (1.0% of their mean size), and 0.04 eV at worst."], "search": "The learned potential PET-MAD relaxed 72 starts, and then 32 changes to the lowest. Another learned potential relaxed the lowest again. DFT relaxed 5 of the proposed structures.", "reaction": "2 CH4(g) → CHC* + 3.5 H2(g)", "its_energy_eV": {"covered": {"rev-vdW-DF2": 2.57, "r²SCAN+rVV10": 2.71, "optB88-vdW": 2.69, "RPBE": 3.37, "range": "0.80 eV, 28% of their mean size (0.14 eV without RPBE)", "signs": "agree"}, "clean": {"rev-vdW-DF2": 2.44, "r²SCAN+rVV10": 2.57, "optB88-vdW": 2.57, "RPBE": 3.2}}, "rise_from_the_clean_face_eV": {"rev-vdW-DF2": 0.13, "r²SCAN+rVV10": 0.14, "optB88-vdW": 0.12, "RPBE": 0.16, "range": "0.04 eV, 29% of their mean size (0.02 eV without RPBE)", "signs": "agree"}, "in_rev-vdW-DF2": {"bonded": "C to 3 Rh (×2)", "bonded_on_the_clean_face": "C to 3 Rh (×2)", "bonds_to_the_slab_Å": {"C1–Rh(s)": [1.95, 2.02, 2.02], "C2–Rh(s)": [2.18, 2.19, 2.23]}, "own_bonds_Å": {"C1–C2": 1.4, "C2–H3": 1.09}, "bader_charge_e": -0.54, "bader_charges_e": {"C1": -0.37, "C2": -0.27, "H3": 0.1}, "work_function_eV": {"the_layer_alone": 4.59, "with_it": 4.48}, "wavenumbers_cm-1": "208 265 403 422 481 708 880 1216 3038", "to_the_nearest_spectators_Å": ["C1–I(l) 4.26", "C1–I(l) 4.32", "C2–I(l) 4.77"], "structure_Å": "C1 0.00 0.00 1.19; C2 -0.01 -1.36 1.52; H3 -0.02 -1.81 2.52; Rh(s) -1.45 -0.76 0.00; Rh(s) 1.43 -0.78 -0.01; Rh(s) 0.01 1.60 0.08; Rh(s) 0.00 -3.03 0.06; I(l) 4.07 0.84 2.16; I(l) -2.73 3.20 2.15; I(l) -4.04 -3.84 2.16"}, "run_times": ["a search for a fragment's layers with the learned potential PET-MAD (74 atoms): 710 s on 16 vCPUs (AMD EPYC).", "anneals by molecular dynamics, and relaxations with a learned potential, and not DFT (67 atoms): 91 s on one shared H100.", "relaxations with a learned potential, and not DFT, 2 runs (67 to 70 atoms): 1 to 2 s each on one shared H100.", "rev-vdW-DF2 relaxation of a slab in our DFT code, 9 runs (67 to 70 atoms): 32 to 215 s each on 16 vCPUs (AMD EPYC, Intel Xeon).", "rev-vdW-DF2 single point on a slab in our DFT code, with a search for lower electronic states, 3 runs (67 to 70 atoms): 73 to 241 s each on 16 vCPUs (AMD EPYC, Intel Xeon).", "a search for a fragment's poses with the learned potential PET-MAD (67 atoms): 129 s on 16 vCPUs (AMD EPYC).", "a search for a fragment's poses among spectators with the learned potential PET-MAD (70 atoms): 272 s on 16 vCPUs (Intel Xeon).", "r²SCAN+rVV10 single point on a slab in our DFT code, with a search for lower electronic states, 2 runs (67 to 70 atoms): 119 to 244 s each on 16 vCPUs (AMD EPYC).", "optB88-vdW single point on a slab in our DFT code, with a search for lower electronic states, 2 runs (67 to 70 atoms): 34 to 86 s each on 16 vCPUs (AMD EPYC, Intel Xeon).", "RPBE single point on a slab in our DFT code, with a search for lower electronic states, 2 runs (67 to 70 atoms): 30 to 75 s each on 16 vCPUs (AMD EPYC, Intel Xeon).", "rev-vdW-DF2 force constants of an adsorbate by finite differences in our DFT code (70 atoms): 556 s on 16 vCPUs (Intel Xeon)."]}